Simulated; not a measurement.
{"formula": "BaIrIn3", "space_group": "Pnma", "property": "electric field gradients and quadrupole couplings", "method": {"name": "r²SCAN", "program": "dft", "known_error": "These runs use's own PAW data, which differ from the ground state's."}, "notes": ["The gradients are for atoms at rest. Vzz is the tensor's principal value of largest size. A coupling is the size of eQVzz/h, for the isotope's tabulated quadrupole moment Q (Stone, IAEA, INDC(NDS)-0833, 2021). A site's number counts its element's sites in the structure's order.", "Spin–orbit coupling is left out, which can move the gradients at and beside Ir and In. In our tests it moved some heavy elements' by next to nothing, and Bi's in Bi₂Se₃ by over half."], "caution": "Some of these results are doubtful; see the notes after them.", "values": {"sites": {"Ba": {"Vzz_1e21_V_per_m2": 9.23, "asymmetry": 0.16, "isotope": "137Ba", "quadrupole_coupling_size_MHz": 52.7, "highest_NQR_line_MHz": 26.5}, "Ir": {"Vzz_1e21_V_per_m2": -2.02, "asymmetry": 0.73, "Vzz_axis": "along a", "isotope": "191Ir", "quadrupole_coupling_size_MHz": 39.8, "highest_NQR_line_MHz": 21.6}, "In1": {"Vzz_1e21_V_per_m2": 10.7, "asymmetry": 0.69, "isotope": "115In", "quadrupole_coupling_size_MHz": 200, "highest_NQR_line_MHz": 32.0}, "In2": {"Vzz_1e21_V_per_m2": 13.2, "asymmetry": 0.09, "isotope": "115In", "quadrupole_coupling_size_MHz": 247, "highest_NQR_line_MHz": 41.2}, "In3": {"Vzz_1e21_V_per_m2": -29.3, "asymmetry": 0.17, "isotope": "115In", "quadrupole_coupling_size_MHz": 547, "highest_NQR_line_MHz": 90.9}}}, "structure": {"cell": {"a": 9.214, "b": 4.601, "c": 12.235}, "sites": [["Ba", "4c", 0.184, 0.25, 0.0011], ["Ir", "4c", 0.1067, 0.25, 0.3562], ["In", "4c", 0.0557, 0.25, 0.5785], ["In", "4c", 0.3616, 0.25, 0.7217], ["In", "4c", 0.3768, 0.25, 0.2743]], "relaxed_in": "r²SCAN", "starting_structure": "a calculated one from the Alexandria database"}, "ground_state": {"method": "r²SCAN", "program": "dft", "energy_above_hull_meV_per_atom": 23, "magnetic_order": "none"}, "notes_on_the_results": {"notes": ["At Ir, a coarser mesh of k-points changes the gradient by 7%.", "By Löwdin's projections in the DFT code, Ir's d orbitals hold 8.21 electrons, and dxy + dx²−y² − (dxz + dyz)/2 − dz² is +0.05, with z along the axis of Vzz. These counts move charge from anions to cations, so they compare only between sites with like neighbours, and to about 0.03 electron. A positive imbalance makes Vzz more positive, but uneven p orbitals, which aren't counted, often outweigh it.", "The gradient at Ir is less sure than the known error says.", "At Ba, In1, In2 and In3, a coarser mesh of k-points may change the gradient by up to a quarter, or by 0.04 × 10²¹ V/m² where it is small."]}, "run_times": {"this_property": ["r²SCAN single point with electric field gradients (20 atoms, 396 k-points): 2.6 min on 4 vCPUs (Intel Xeon).", "r²SCAN single point with electric field gradients on a coarser k-mesh as a check (20 atoms, 168 k-points): 1.8 min on 4 vCPUs (Intel Xeon).", "r²SCAN single point (20 atoms, 168 k-points): 38 s on 16 vCPUs (AMD EPYC).", "Together these used 28 vCPU-minutes."]}}